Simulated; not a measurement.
{"formula": "Yb5CuSn3", "space_group": "P6_3/mcm", "property": "a calculation that gave no result", "of": {"calculation": "a Mössbauer calculation", "settings": {"element": "Sn"}}, "method": {"name": "a Mössbauer calculation, for the crystal as relaxed in r²SCAN", "program": "dft"}, "notes": ["The remaining notes are on the crystal's structure and ground state.", "r²SCAN binds trivalent Yb too weakly, by about 0.6 eV for each Yb atom beyond its usual error, and divalent YbCl₂ by 0.4, in our tests against measurement. It also puts Yb's filled 4f levels too high, which narrows the gap of a compound of divalent Yb or closes it."], "caution": "The crystal's structure or ground state is in some doubt; see the notes after the results.", "structure": {"cell": {"a": 9.136, "c": 6.646}, "sites": [["Yb", "4d", "1/3", "2/3", 0], ["Yb", "6g", 0.2568, 0, 0.25], ["Cu", "2b", 0, 0, 0], ["Sn", "6g", 0.606, 0, 0.25]], "relaxed_in": "r²SCAN", "starting_structure": "a calculated one from the Materials Project"}, "ground_state": {"method": "r²SCAN", "program": "dft", "energy_above_hull_meV_per_atom": 43, "magnetic_order": "antiferromagnetic", "kind_of_order_is_decided_in_this_method": false}, "notes_on_the_results": {"notes": ["It was stopped before it finished.", "The remaining notes are on the crystal's structure and ground state.", "The magnetic order is undecided, since the lowest states are too close to rank with confidence. DFT often gives a metal weak moments that the real one lacks, so this one's may not be real.", "Spin–orbit coupling takes the ground state's density of states at the Fermi level from 2.16 to 4.37 per eV per atom. So large a change may come from a sharp peak, and is then unreliable.", "Spin–orbit coupling takes the ground state's largest spin moment from 0.26 to 0.18 μB."]}, "run_times": {"this_calculation": ["r²SCAN single point with electric field gradients, with its SCF unconverged, 2 runs (36 atoms, 72 k-points, spin-polarised): 44 to 98 min each on 16 vCPUs (Intel Xeon).", "r²SCAN single point with electric field gradients, with its SCF unconverged, 2 runs (36 atoms, 144 k-points, spin-polarised): 57 min to 1.7 h each on 32 vCPUs (Intel Xeon).", "r²SCAN single point with electric field gradients, out of memory (36 atoms, 144 k-points, spin-polarised): 3 s on 32 vCPUs (Intel Xeon).", "Together these used 124 vCPU-hours."]}}